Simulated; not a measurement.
{"material": "Mo(110) on LiGaO₂(100) (β-NaFeO₂ structure)", "family": "metal films on oxides and halides", "design": {"metal": "Mo(110)", "substrate": "LiGaO2(100)"}, "interface": "Mo(110) on LiGaO₂(100) (β-NaFeO₂ structure)", "metal_structure": "bcc", "model": "A clean film on a clean face, at 0 K. It is strained to a common cell with at least six of its atoms to a layer, and never to a smaller one or a multiple of that, even where the two lattices match, so it usually meets the face at many different sites. The work of adhesion is the work to part them, or twice the metal's surface energy if that is less. The contact angle follows from it by the Young–Dupré equation.", "method": "r²SCAN+rVV10 with PAW, in the DFT code. The learned potential PET-MAD searched for the face's reconstruction and the film's placing, and DFT relaxed the lowest that it found, with the ceramic's lower half held and the film's outer layers rigid. There is no dipole correction. The search had left different reconstructions on the slab's top and its underside, and the film was laid on each. The first is the top's, and the second is the underside's, copied to the top. The work is counted from the more stable interface, which is the first, to the lower of the two bare slabs and of the two free films. The structures, the distances and the work before the sides relax are that interface's. The ceramic's surface energy is that of a slab with the lower of those two reconstructions on both sides, by r²SCAN+rVV10, with its own PAW datasets and a smooth cutoff centred on 540 eV. Each material's crystal, the ceramic's surface energy and the metal's were calculated once beforehand, and aren't among this design's timed runs. The crystals are from the DFT code, and a surface energy whose method isn't given above is from the DFT code.", "check_against_measurements": {"summary": "The work of adhesion was compared with published wetting, mostly read at second hand (Harding 1970, Ogino 1973, Li 1992, Gladkikh 2015, and others). Nearly all is of liquid drops, whose works were divided by 0.78, the median ratio of the liquids' measured tensions to the calculated surface energies. On 46 pairs, changes were 0.73 J/m² off, against 0.84 for predicting none, but changes of substrate alone were no better than predicting none, and Fe, Co and Ni on silica came out about 1 J/m² too low. So the least change is supported only for a change of metal. A single contact angle, fitted to all pairs, does better, at 0.60. Pairs that reacted in the laboratory were left out, though some are allowed here, such as Ti on MgO. The angle was not scored, and the height and the barrier are unchecked. Three pairs that were found later, on Y₂O₃ and BaTiO₃, were missed by 0.4 to 0.6 J/m², and leave those figures nearly as they are. Only 16 of the listed crystals were compared, so the rest are unchecked, as are films of Sb, Bi and compounds.", "properties": {"work of adhesion": {"bar": "missed, with an error in a change of 0.73 J/m² where at most 0.45 was allowed, and 73% of signs right where 80% were needed", "least_change_taken_as_resolved": "0.8 J/m²"}}, "failed": {"a work of adhesion's change between two substrates": "an error in a change of 0.68 J/m², against a bar of 0.45 and 0.60 for predicting no change"}}, "caution": "Some of these results are doubtful; see the notes after them.", "work_of_adhesion_J_per_m2": 1.85, "work_to_part_J_per_m2": 1.85, "work_to_part_before_sides_relax_J_per_m2": 3.62, "work_to_part_by_PET_MAD_J_per_m2": null, "given_back_as_sides_relax_J_per_m2": null, "contact_angle_degrees": 117, "metal_surface_energy_J_per_m2": 3.37, "ceramic_surface_energy_mean_of_both_faces_J_per_m2": 0.98, "first_layer_above_highest_ceramic_atom_angstrom": 1.91, "first_layer_to_nearest_ceramic_atom": {"Mo–O": {"least_angstrom": 1.99, "mean_angstrom": 2.66, "film_atoms": 9, "film_atoms_near_the_least": 4, "near_means_within_angstrom": 0.35}, "Mo–Ga": {"least_angstrom": 2.65, "mean_angstrom": 2.96, "film_atoms": 9, "film_atoms_near_the_least": 6, "near_means_within_angstrom": 0.35}, "Mo–Li": {"least_angstrom": 2.8, "mean_angstrom": 3.17, "film_atoms": 9, "film_atoms_near_the_least": 5, "near_means_within_angstrom": 0.35}}, "in_the_top_angstrom_of_a_cell_of_the_bare_face": "4 O, 2 Li and 2 Ga, for the reconstruction under the film", "area_angstrom2": 63.1, "film_principal_strains": [0.0535, -0.0469], "angle_as_laid_between_film_shortest_in_plane_bond_and_face_shortest_repeat_degrees": 32.4, "k_mesh": [5, 2, 1], "electron_barrier_with_HSE06_edges_eV": 1.21, "ceramic_HSE06_gap_on_its_mesh_eV": 5.14, "barrier_range_over_the_middle_atoms_eV": 0.28, "barrier_definition": "The bulk's HSE06 conduction edge, lined up on the electrostatic potential at the slab's middle atoms, less the slab's r²SCAN+rVV10 Fermi level. The range is the span of those atoms' line-ups. That span is between single sites of a thin, relaxed slab, and isn't the mean's error. In 173 test designs the innermost atoms alone moved the mean by at most about 0.25 eV.", "crystals": ["LiGaO₂ is indexed in Pna21, with a = 5.373 Å, b = 6.331 Å, c = 4.986 Å, as DFT relaxed it. It started from the Crystallography Open Database's entry 1526802, which PET-MAD relaxed first."], "structure_relaxed_by_PET_MAD": {"cell_angstrom": [[0.0, 4.986, 0.0], [-12.663, 0.0, 0.0], [0.0, 0.0, 28.729]], "elements": ["O", "O", "Ga", "Ga", "Li", "Li", "O", "O", "O", "O", "Li", "Li", "Ga", "Ga", "O", "O", "O", "O", "Ga", "Ga", "Li", "Li", "O", "O", "O", "O", "Li", "Li", "Ga", "Ga", "O", "O", "O", "O", "Ga", "Ga", "Li", "Li", "O", "O", "O", "O", "Li", "Li", "Ga", "Ga", "O", "O", "O", "O", "Ga", "Ga", "Li", "Li", "O", "O", "O", "O", "Li", "Li", "Ga", "Ga", "O", "O", "Mo", "Mo", "Mo", "Mo", "Mo", "Mo", "Mo", "Mo", "Mo", "Mo", "Mo", "Mo", "Mo", "Mo", "Mo", "Mo", "Mo", "Mo", "Mo", "Mo", "Mo", "Mo", "Mo", "Mo", "Mo", "Mo", "Mo", "Mo", "Mo", "Mo", "Mo", "Mo", "Mo", "Mo", "Mo", "Mo"], "positions_angstrom": [[-2.401, 0.642, 5.5], [-8.732, 0.642, 5.5], [-3.971, 0.051, 6.17], [-10.302, 0.051, 6.17], [-11.949, 2.515, 5.519], [-5.618, 2.515, 5.519], [-5.557, 0.669, 5.578], [-11.888, 0.669, 5.578], [-0.811, 3.185, 6.207], [-7.142, 3.185, 6.207], [-2.34, 2.503, 5.521], [-8.672, 2.503, 5.521], [-0.82, 4.982, 6.258], [-7.151, 4.982, 6.258], [-3.992, 3.185, 6.326], [-10.323, 3.185, 6.326], [-0.87, 0.578, 8.069], [-7.202, 0.578, 8.069], [-3.97, 2.577, 8.057], [-10.301, 2.577, 8.057], [-0.788, 2.545, 7.984], [-7.119, 2.545, 7.984], [-3.9, 0.679, 8.064], [-10.231, 0.679, 8.064], [-2.444, 3.165, 8.901], [-8.775, 3.165, 8.901], [-5.544, 0.05, 8.96], [-11.876, 0.05, 8.96], [-2.368, 0.029, 8.968], [-8.699, 0.029, 8.968], [-5.466, 3.073, 9.004], [-11.798, 3.073, 9.004], [-2.358, 0.58, 10.728], [-8.71, 0.588, 10.723], [-5.568, 2.523, 10.753], [-11.882, 2.546, 10.78], [-2.395, 2.551, 10.759], [-8.76, 2.558, 10.776], [-5.626, 0.669, 10.826], [-11.951, 0.69, 10.853], [-0.735, 3.175, 11.638], [-7.09, 3.169, 11.601], [-3.967, 0.026, 11.636], [-10.301, 0.082, 11.692], [-0.839, 0.043, 11.631], [-7.179, 0.034, 11.592], [-4.068, 3.056, 11.72], [-10.425, 3.107, 11.833], [-0.881, 0.58, 13.399], [-7.193, 0.603, 13.343], [-3.984, 2.481, 13.458], [-10.343, 2.584, 13.6], [-0.79, 2.535, 13.573], [-7.145, 2.575, 13.482], [-3.88, 0.64, 13.506], [-10.175, 0.727, 13.552], [-2.488, 3.173, 14.3], [-8.846, 3.269, 14.518], [-5.559, 4.97, 14.108], [-11.88, 5.036, 14.192], [-2.346, 5.093, 14.479], [-8.593, 5.253, 14.504], [-5.506, 3.042, 14.384], [-11.812, 2.965, 14.708], [-8.277, 7.258, 16.538], [-6.871, 5.068, 16.736], [-5.516, 7.796, 16.327], [-11.16, 6.641, 16.603], [-9.752, 4.42, 16.695], [-13.92, 6.02, 16.726], [-12.546, 8.796, 16.592], [-16.764, 5.571, 16.679], [-15.305, 8.251, 16.499], [-7.586, 8.571, 18.75], [-6.212, 6.377, 18.777], [-4.77, 4.139, 18.738], [-10.424, 8.01, 18.761], [-9.03, 5.811, 18.747], [-13.232, 7.494, 18.784], [-11.823, 5.252, 18.766], [-16.083, 6.933, 18.729], [-14.637, 4.699, 18.756], [-8.311, 7.197, 21.006], [-6.904, 4.981, 21.006], [-5.497, 7.751, 21.006], [-11.124, 6.643, 21.006], [-9.718, 4.427, 21.006], [-13.938, 6.089, 21.006], [-12.532, 8.859, 21.006], [-16.752, 5.535, 21.006], [-15.345, 8.305, 21.006], [-7.607, 8.582, 23.228], [-6.2, 6.366, 23.228], [-4.793, 4.15, 23.228], [-10.421, 8.028, 23.228], [-9.014, 5.812, 23.228], [-13.235, 7.474, 23.228], [-11.828, 5.258, 23.228], [-16.049, 6.92, 23.228], [-14.642, 4.704, 23.228]]}, "structure_relaxed_by_DFT": {"cell_angstrom": [[0.0, 4.986, 0.0], [-12.663, 0.0, 0.0], [0.0, 0.0, 28.729]], "elements": ["O", "O", "Ga", "Ga", "Li", "Li", "O", "O", "O", "O", "Li", "Li", "Ga", "Ga", "O", "O", "O", "O", "Ga", "Ga", "Li", "Li", "O", "O", "O", "O", "Li", "Li", "Ga", "Ga", "O", "O", "O", "O", "Ga", "Ga", "Li", "Li", "O", "O", "O", "O", "Li", "Li", "Ga", "Ga", "O", "O", "O", "O", "Ga", "Ga", "Li", "Li", "O", "O", "O", "O", "Li", "Li", "Ga", "Ga", "O", "O", "Mo", "Mo", "Mo", "Mo", "Mo", "Mo", "Mo", "Mo", "Mo", "Mo", "Mo", "Mo", "Mo", "Mo", "Mo", "Mo", "Mo", "Mo", "Mo", "Mo", "Mo", "Mo", "Mo", "Mo", "Mo", "Mo", "Mo", "Mo", "Mo", "Mo", "Mo", "Mo", "Mo", "Mo", "Mo", "Mo"], "positions_angstrom": [[-2.401, 0.642, 5.5], [-8.732, 0.642, 5.5], [-3.971, 0.051, 6.17], [-10.302, 0.051, 6.17], [-11.949, 2.515, 5.519], [-5.618, 2.515, 5.519], [-5.557, 0.669, 5.578], [-11.888, 0.669, 5.578], [-0.811, 3.185, 6.207], [-7.142, 3.185, 6.207], [-2.34, 2.503, 5.521], [-8.672, 2.503, 5.521], [-0.82, 4.982, 6.258], [-7.151, 4.982, 6.258], [-3.992, 3.185, 6.326], [-10.323, 3.185, 6.326], [-0.87, 0.578, 8.069], [-7.202, 0.578, 8.069], [-3.97, 2.577, 8.057], [-10.301, 2.577, 8.057], [-0.788, 2.545, 7.984], [-7.119, 2.545, 7.984], [-3.9, 0.679, 8.064], [-10.231, 0.679, 8.064], [-2.444, 3.165, 8.901], [-8.775, 3.165, 8.901], [-5.544, 0.05, 8.96], [-11.876, 0.05, 8.96], [-2.368, 0.029, 8.968], [-8.699, 0.029, 8.968], [-5.466, 3.073, 9.004], [-11.798, 3.073, 9.004], [-2.35, 0.59, 10.714], [-8.703, 0.591, 10.71], [-5.555, 2.514, 10.752], [-11.871, 2.54, 10.782], [-2.388, 2.552, 10.765], [-8.755, 2.551, 10.79], [-5.616, 0.662, 10.797], [-11.939, 0.685, 10.83], [-0.729, 3.18, 11.618], [-7.083, 3.163, 11.575], [-3.96, 0.031, 11.635], [-10.286, 0.075, 11.698], [-0.83, 0.048, 11.62], [-7.169, 0.028, 11.576], [-4.054, 3.066, 11.691], [-10.418, 3.101, 11.822], [-0.861, 0.607, 13.363], [-7.173, 0.605, 13.302], [-3.967, 2.496, 13.44], [-10.326, 2.557, 13.593], [-0.786, 2.55, 13.558], [-7.129, 2.561, 13.463], [-3.866, 0.656, 13.481], [-10.141, 0.709, 13.544], [-2.488, 3.209, 14.292], [-8.82, 3.235, 14.488], [-5.541, 4.972, 14.085], [-11.861, 5.032, 14.154], [-2.326, 5.124, 14.461], [-8.548, 5.222, 14.502], [-5.484, 3.04, 14.356], [-11.792, 2.998, 14.689], [-8.289, 7.265, 16.521], [-6.876, 5.08, 16.714], [-5.526, 7.833, 16.331], [-11.152, 6.662, 16.625], [-9.82, 4.444, 16.712], [-13.921, 6.043, 16.706], [-12.571, 8.824, 16.585], [-16.771, 5.583, 16.66], [-15.339, 8.264, 16.524], [-7.6, 8.578, 18.747], [-6.22, 6.391, 18.782], [-4.791, 4.168, 18.748], [-10.444, 8.028, 18.774], [-9.043, 5.822, 18.762], [-13.237, 7.501, 18.787], [-11.84, 5.265, 18.789], [-16.094, 6.942, 18.738], [-14.646, 4.712, 18.773], [-8.324, 7.208, 20.989], [-6.917, 4.992, 20.989], [-5.51, 7.762, 20.989], [-11.138, 6.654, 20.989], [-9.731, 4.438, 20.989], [-13.952, 6.1, 20.989], [-12.545, 8.87, 20.989], [-16.766, 5.546, 20.989], [-15.359, 8.316, 20.989], [-7.621, 8.593, 23.212], [-6.214, 6.377, 23.212], [-4.807, 4.161, 23.212], [-10.435, 8.039, 23.212], [-9.028, 5.823, 23.212], [-13.248, 7.485, 23.212], [-11.842, 5.269, 23.212], [-16.062, 6.931, 23.212], [-14.656, 4.715, 23.212]]}, "notes_on_the_results": {"warnings": ["The ceramic's top, from which the height is taken, is at its highest O, and 0.35 Å above the bare face's. Of the atoms in its outer 1 Å, 2 of 8 O have risen by 0.24 to 0.35 Å, 2 of 4 Ga have risen by 0.50 to 0.54 Å, 1 of 4 Ga has sunk by 0.11 Å and 2 of 4 Li have sunk by 0.14 to 0.21 Å. The rest have kept their heights within 0.1 Å.", "The film lies on a reconstruction that, when bare, is 0.67 J/m² above the other. The work to part assumes that the face has time to rebuild as it's bared, and would be 2.52 J/m² if it hadn't. A film that is laid cold may stay on the lower reconstruction, where it takes 1.13 J/m² to part.", "The face's reconstructions come from short searches, so the film or the bare face may prefer yet another."], "why_null": "work_to_part_by_PET_MAD_J_per_m2 and given_back_as_sides_relax_J_per_m2 weren't calculated for the slabs that give the work to part."}, "run_times": ["search of a film's placings with PET-MAD (100 atoms): 69 s on 16 vCPUs (AMD EPYC).", "r²SCAN+rVV10 relaxation of a slab, 5 runs (36 to 100 atoms): 66 to 300 s each on 16 vCPUs (AMD EPYC, Intel Xeon).", "r²SCAN+rVV10 single point of a bare slab, 2 runs (64 atoms): 32 to 52 s each on 16 vCPUs (Intel Xeon).", "r²SCAN+rVV10 single point of a bare film in the DFT code, 2 runs (36 atoms): 24 to 31 s each on 16 vCPUs (Intel Xeon).", "r²SCAN+rVV10 single point of a joined cell, 2 runs (100 atoms): 66 to 104 s each on 16 vCPUs (Intel Xeon).", "r²SCAN+rVV10 single point of a crystal (16 atoms): 12 s on 16 vCPUs (Intel Xeon).", "HSE06 single point of a crystal (16 atoms): 16 s on 16 vCPUs (AMD EPYC).", "search of a film's placings with PET-MAD (100 atoms): 60 s on 16 vCPUs (Intel Xeon).", "r²SCAN+rVV10 relaxation of a joined cell (100 atoms): 2,031 s on 16 vCPUs (Intel Xeon).", "r²SCAN+rVV10 relaxation of a bare slab, 2 runs (64 atoms): 70 to 286 s each on 16 vCPUs (Intel Xeon).", "r²SCAN+rVV10 relaxation of a bare film in the DFT code, 2 runs (36 atoms): 147 to 588 s each on 16 vCPUs (Intel Xeon)."]}